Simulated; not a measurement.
{"formula": "Ti3RhC", "space_group": "Cmcm", "property": "electric field gradients and quadrupole couplings", "method": {"name": "r²SCAN", "program": "dft", "known_error": "In our tests on 74 crystals, 83 quadrupole couplings of various elements lay typically 10% from the measured ones, and within 25% four times in five, though small ones can be far off."}, "notes": ["The gradients are for atoms at rest. Vzz is the tensor's principal value of largest size. A coupling is the size of eQVzz/h, for the isotope's tabulated quadrupole moment Q (Stone, IAEA, INDC(NDS)-0833, 2021). A site's number counts its element's sites in the structure's order."], "caution": "Some of these results are doubtful; see the notes after them.", "values": {"sites": {"Ti1": {"Vzz_1e21_V_per_m2": -6.97, "asymmetry": 0.44, "Vzz_axis": "along c", "isotope": "49Ti", "quadrupole_coupling_size_MHz": 41.6, "highest_NQR_line_MHz": 8.74}, "Ti2": {"Vzz_1e21_V_per_m2": 4.76, "asymmetry": 0.28, "Vzz_axis": "at 83° to its shortest bond (to C)", "isotope": "49Ti", "quadrupole_coupling_size_MHz": 28.4, "highest_NQR_line_MHz": 6.04}, "Rh": {"Vzz_1e21_V_per_m2": -0.84, "asymmetry": 0.5}, "C": {"Vzz_1e21_V_per_m2": -0.05, "asymmetry": 0.29}}}, "structure": {"cell": {"a": 3.026, "b": 11.123, "c": 8.192}, "sites": [["Ti", "4c", 0, 0.0499, 0.25], ["Ti", "8f", 0, 0.374, 0.0536], ["Rh", "4c", 0, 0.7449, 0.25], ["C", "4a", 0, 0, 0]], "relaxed_in": "r²SCAN", "starting_structure": "a calculated one from the Alexandria database"}, "ground_state": {"method": "r²SCAN", "program": "dft", "energy_above_hull_meV_per_atom": 58, "magnetic_order": "none"}, "notes_on_the_results": {"notes": ["At Rh and C, a coarser mesh of k-points may change the gradient by up to a quarter, or by 0.04 × 10²¹ V/m² where it is small."]}, "run_times": {"this_property": ["r²SCAN single point with electric field gradients, 2 runs (10 atoms): 16 s (1,470 k-points) and 29 s (2,916 k-points) on 16 vCPUs (AMD EPYC)."]}}